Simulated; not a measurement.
{"material": "amorphous Ba₀.₇Sc₀.₃O₁.₁₅ on 4H-SiC", "family": "amorphous insulators on GaN and silicon carbide", "design": {"channel": "4H-SiC", "host": "Ba", "guest": "Sc", "share": 0.3, "nitrogen": 0}, "what": "one periodic stack of amorphous Ba₀.₇Sc₀.₃O₁.₁₅ and 4H-SiC(0001), with two interfaces", "formula": "Ba28Sc12C120H24O58Si120", "method": "Quenched from the melt with the learned potential PET-MAD, and partly relaxed in r²SCAN with the channel's inner planes held. The barriers use this stack's line-up, HSE06 edges for the channel, and dielectric-dependent PBE0 edges for the vibrating glass. The channel is two mirrored halves, whose backs are capped with hydrogen and face each other across a gap.", "check_against_measurements": {"summary": "Barriers for holes were compared with 18 photoemission values from three groups, mostly of simple oxides on GaN. A change of insulator within one group's values was 0.63 eV off, against 1.03 eV for predicting no change, but among the metal oxides alone it was hardly better than predicting no change. Barriers for electrons failed the same check (1.6 eV off, no better than no change), and oxynitrides, the interface's own dipole and the other properties are unchecked.", "properties": {"barrier for holes": {"bar": "missed, with an error in a change of 0.63 eV, where 0.5 was allowed and predicting no change gives 1.03", "least_change_taken_as_resolved": "0.65 eV"}}, "failed": {"barrier for electrons": "an error in a change of 1.63 eV, against a bar of 0.50 and 1.60 for predicting no change"}}, "known_limit": "Against 12 measured cases on GaN and SiC, ten of this method's conduction edges were within about 0.8 eV, as often high as low. MgO's was about 3 eV too low, and that of an oxide of Al and Ti 1.5 eV too high. So a change in the barrier for electrons between insulators was no better than predicting none.", "caveats": ["By our own rule, a cell is partly crystallised if its cations' strongest Bragg peak is over half a perfect crystal's. Glassy ones have 0.15 to 0.4 of it, and some lie between.", "The hybrid's gaps of these glasses can miss those of real films by about 2 eV either way. Silica's is 9.9 eV against a measured 8.9 (Afanas'ev and Stesmans, 2000), and MgO's barriers on GaN are 2.3 eV for holes and 0.1 for electrons, against a measured 1.2 and 2.8 (Supardan and colleagues, 2019)."], "quench_ps": 13.8, "partly_crystallised": false, "strongest_bragg_peak_of_the_cations": 0.305, "barriers_ev": {"electrons": 0.315, "holes": 1.007}, "r2scan_gap_at_one_k_point_ev": 1.213, "largest_force_left_ev_angstrom": 0.101, "structure_from_learned_potential": {"lattice_angstrom": [[9.228, 5.328, 0.0], [-9.228, 5.328, 0.0], [0.0, 0.0, 49.954]], "sites_fractional": [["Si", 0.0035, 0.5056, 0.5501], ["Si", 0.174, 0.8403, 0.5482], ["Si", 0.0012, 0.0025, 0.5399], ["Si", 0.1639, 0.3344, 0.5498], ["Si", 0.3381, 0.6751, 0.5508], ["Si", 0.333, 0.1676, 0.5475], ["Si", 0.4975, 0.5042, 0.5498], ["Si", 0.6731, 0.8369, 0.5502], ["Si", 0.4975, 0.0078, 0.5499], ["Si", 0.6627, 0.3359, 0.5489], ["Si", 0.8355, 0.6686, 0.5511], ["Si", 0.8313, 0.1711, 0.5505], ["C", 0.1696, 0.6711, 0.5366], ["C", 0.3339, 0.0038, 0.5348], ["C", 0.1678, 0.1704, 0.5352], ["C", 0.3317, 0.5036, 0.5372], ["C", 0.5056, 0.8405, 0.5376], ["C", 0.4973, 0.3373, 0.5359], ["C", 0.669, 0.6683, 0.5375], ["C", 0.8345, 0.005, 0.5361], ["C", 0.6664, 0.1703, 0.5366], ["C", 0.8346, 0.5034, 0.5373], ["C", 0.001, 0.8337, 0.5364], ["C", 0.9987, 0.3363, 0.5371], ["Si", 0.1677, 0.667, 0.4987], ["Si", 0.3342, 0.0004, 0.4978], ["Si", 0.1677, 0.1684, 0.4971], ["Si", 0.333, 0.5011, 0.499], ["Si", 0.5007, 0.8343, 0.4992], ["Si", 0.4998, 0.3343, 0.4983], ["Si", 0.6665, 0.6661, 0.499], ["Si", 0.8322, 0.001, 0.4976], ["Si", 0.6667, 0.1674, 0.4988], ["Si", 0.8334, 0.5004, 0.499], ["Si", 0.9998, 0.8319, 0.4976], ["Si", 0.9995, 0.3345, 0.4989], ["C", 0.1667, 0.5, 0.4857], ["C", 0.3333, 0.8333, 0.4857], ["C", 0.1667, 1.0, 0.4857], ["C", 0.3333, 0.3333, 0.4857], ["C", 0.5, 0.6667, 0.4857], ["C", 0.5, 0.1667, 0.4857], ["C", 0.6667, 0.5, 0.4857], ["C", 0.8333, 0.8333, 0.4857], ["C", 0.6667, 1.0, 0.4857], ["C", 0.8333, 0.3333, 0.4857], ["C", 0.0, 0.6667, 0.4857], ["C", 0.0, 0.1667, 0.4857], ["Si", 0.1667, 0.5, 0.4478], ["Si", 0.3333, 0.8333, 0.4478], ["Si", 0.1667, 1.0, 0.4478], ["Si", 0.3333, 0.3333, 0.4478], ["Si", 0.5, 0.6667, 0.4478], ["Si", 0.5, 0.1667, 0.4478], ["Si", 0.6667, 0.5, 0.4478], ["Si", 0.8333, 0.8333, 0.4478], ["Si", 0.6667, 1.0, 0.4478], ["Si", 0.8333, 0.3333, 0.4478], ["Si", 0.0, 0.6667, 0.4478], ["Si", 0.0, 0.1667, 0.4478], ["C", 0.1667, 0.6667, 0.4352], ["C", 0.3333, 0.0, 0.4352], ["C", 0.1667, 0.1667, 0.4352], ["C", 0.3333, 0.5, 0.4352], ["C", 0.5, 0.8333, 0.4352], ["C", 0.5, 0.3333, 0.4352], ["C", 0.6667, 0.6667, 0.4352], ["C", 0.8333, 0.0, 0.4352], ["C", 0.6667, 0.1667, 0.4352], ["C", 0.8333, 0.5, 0.4352], ["C", 0.0, 0.8333, 0.4352], ["C", 0.0, 0.3333, 0.4352], ["Si", 0.1667, 0.6667, 0.3974], ["Si", 0.3333, 0.0, 0.3974], ["Si", 0.1667, 0.1667, 0.3974], ["Si", 0.3333, 0.5, 0.3974], ["Si", 0.5, 0.8333, 0.3974], ["Si", 0.5, 0.3333, 0.3974], ["Si", 0.6667, 0.6667, 0.3974], ["Si", 0.8333, 0.0, 0.3974], ["Si", 0.6667, 0.1667, 0.3974], ["Si", 0.8333, 0.5, 0.3974], ["Si", 0.0, 0.8333, 0.3974], ["Si", 0.0, 0.3333, 0.3974], ["C", 1.0, 0.5, 0.3849], ["C", 0.1667, 0.8333, 0.3849], ["C", 0.0, 0.0, 0.3849], ["C", 0.1667, 0.3333, 0.3849], ["C", 0.3333, 0.6667, 0.3849], ["C", 0.3333, 0.1667, 0.3849], ["C", 0.5, 0.5, 0.3849], ["C", 0.6667, 0.8333, 0.3849], ["C", 0.5, 1.0, 0.3849], ["C", 0.6667, 0.3333, 0.3849], ["C", 0.8333, 0.6667, 0.3849], ["C", 0.8333, 0.1667, 0.3849], ["Si", 1.0, 0.5, 0.347], ["Si", 0.1667, 0.8333, 0.347], ["Si", 0.0, 0.0, 0.347], ["Si", 0.1667, 0.3333, 0.347], ["Si", 0.3333, 0.6667, 0.347], ["Si", 0.3333, 0.1667, 0.347], ["Si", 0.5, 0.5, 0.347], ["Si", 0.6667, 0.8333, 0.347], ["Si", 0.5, 1.0, 0.347], ["Si", 0.6667, 0.3333, 0.347], ["Si", 0.8333, 0.6667, 0.347], ["Si", 0.8333, 0.1667, 0.347], ["C", 0.1667, 0.6667, 0.3343], ["C", 0.3333, 0.0, 0.3343], ["C", 0.1667, 0.1667, 0.3343], ["C", 0.3333, 0.5, 0.3343], ["C", 0.5, 0.8333, 0.3343], ["C", 0.5, 0.3333, 0.3343], ["C", 0.6667, 0.6667, 0.3343], ["C", 0.8333, 0.0, 0.3343], ["C", 0.6667, 0.1667, 0.3343], ["C", 0.8333, 0.5, 0.3343], ["C", 0.0, 0.8333, 0.3343], ["C", 0.0, 0.3333, 0.3343], ["H", 0.1667, 0.6667, 0.3129], ["H", 0.3333, 0.0, 0.3129], ["H", 0.1667, 0.1667, 0.3129], ["H", 0.3333, 0.5, 0.3129], ["H", 0.5, 0.8333, 0.3129], ["H", 0.5, 0.3333, 0.3129], ["H", 0.6667, 0.6667, 0.3129], ["H", 0.8333, 0.0, 0.3129], ["H", 0.6667, 0.1667, 0.3129], ["H", 0.8333, 0.5, 0.3129], ["H", 0.0, 0.8333, 0.3129], ["H", 0.0, 0.3333, 0.3129], ["Si", 0.0016, 0.5011, 0.9988], ["Si", 0.1698, 0.8363, 0.9988], ["Si", 0.0015, 0.0032, 0.0074], ["Si", 0.1652, 0.3359, 0.9992], ["Si", 0.333, 0.6676, 0.0093], ["Si", 0.333, 0.1688, 0.9985], ["Si", 0.5014, 0.5003, 0.9981], ["Si", 0.6698, 0.8335, 0.9994], ["Si", 0.4986, 0.0044, 0.9984], ["Si", 0.6667, 0.3381, 0.9986], ["Si", 0.8311, 0.667, 0.999], ["Si", 0.8347, 0.1702, 0.997], ["C", 0.1657, 0.6688, 0.0131], ["C", 0.3324, 0.0019, 0.0121], ["C", 0.1678, 0.1708, 0.0129], ["C", 0.3345, 0.5, 0.0126], ["C", 0.5021, 0.8364, 0.0123], ["C", 0.4986, 0.3347, 0.0122], ["C", 0.6662, 0.6664, 0.0122], ["C", 0.8334, 0.0029, 0.0124], ["C", 0.6678, 0.1688, 0.0112], ["C", 0.8362, 0.5038, 0.012], ["C", 0.0008, 0.8341, 0.012], ["C", 0.9995, 0.3348, 0.0119], ["Si", 0.1655, 0.667, 0.0513], ["Si", 0.3338, 0.0012, 0.0499], ["Si", 0.1675, 0.168, 0.051], ["Si", 0.3338, 0.4989, 0.0511], ["Si", 0.5013, 0.835, 0.051], ["Si", 0.5004, 0.3335, 0.0498], ["Si", 0.6665, 0.6656, 0.05], ["Si", 0.8328, 0.0009, 0.0508], ["Si", 0.667, 0.1679, 0.0494], ["Si", 0.8331, 0.4999, 0.0498], ["Si", 0.0001, 0.8327, 0.0508], ["Si", 0.9988, 0.3332, 0.0498], ["C", 0.1667, 0.5, 0.0629], ["C", 0.3333, 0.8333, 0.0629], ["C", 0.1667, 1.0, 0.0629], ["C", 0.3333, 0.3333, 0.0629], ["C", 0.5, 0.6667, 0.0629], ["C", 0.5, 0.1667, 0.0629], ["C", 0.6667, 0.5, 0.0629], ["C", 0.8333, 0.8333, 0.0629], ["C", 0.6667, 1.0, 0.0629], ["C", 0.8333, 0.3333, 0.0629], ["C", 0.0, 0.6667, 0.0629], ["C", 0.0, 0.1667, 0.0629], ["Si", 0.1667, 0.5, 0.1008], ["Si", 0.3333, 0.8333, 0.1008], ["Si", 0.1667, 1.0, 0.1008], ["Si", 0.3333, 0.3333, 0.1008], ["Si", 0.5, 0.6667, 0.1008], ["Si", 0.5, 0.1667, 0.1008], ["Si", 0.6667, 0.5, 0.1008], ["Si", 0.8333, 0.8333, 0.1008], ["Si", 0.6667, 1.0, 0.1008], ["Si", 0.8333, 0.3333, 0.1008], ["Si", 0.0, 0.6667, 0.1008], ["Si", 0.0, 0.1667, 0.1008], ["C", 0.1667, 0.6667, 0.1134], ["C", 0.3333, 0.0, 0.1134], ["C", 0.1667, 0.1667, 0.1134], ["C", 0.3333, 0.5, 0.1134], ["C", 0.5, 0.8333, 0.1134], ["C", 0.5, 0.3333, 0.1134], ["C", 0.6667, 0.6667, 0.1134], ["C", 0.8333, 0.0, 0.1134], ["C", 0.6667, 0.1667, 0.1134], ["C", 0.8333, 0.5, 0.1134], ["C", 0.0, 0.8333, 0.1134], ["C", 0.0, 0.3333, 0.1134], ["Si", 0.1667, 0.6667, 0.1512], ["Si", 0.3333, 0.0, 0.1512], ["Si", 0.1667, 0.1667, 0.1512], ["Si", 0.3333, 0.5, 0.1512], ["Si", 0.5, 0.8333, 0.1512], ["Si", 0.5, 0.3333, 0.1512], ["Si", 0.6667, 0.6667, 0.1512], ["Si", 0.8333, 0.0, 0.1512], ["Si", 0.6667, 0.1667, 0.1512], ["Si", 0.8333, 0.5, 0.1512], ["Si", 0.0, 0.8333, 0.1512], ["Si", 0.0, 0.3333, 0.1512], ["C", 1.0, 0.5, 0.1637], ["C", 0.1667, 0.8333, 0.1637], ["C", 0.0, 0.0, 0.1637], ["C", 0.1667, 0.3333, 0.1637], ["C", 0.3333, 0.6667, 0.1637], ["C", 0.3333, 0.1667, 0.1637], ["C", 0.5, 0.5, 0.1637], ["C", 0.6667, 0.8333, 0.1637], ["C", 0.5, 1.0, 0.1637], ["C", 0.6667, 0.3333, 0.1637], ["C", 0.8333, 0.6667, 0.1637], ["C", 0.8333, 0.1667, 0.1637], ["Si", 1.0, 0.5, 0.2016], ["Si", 0.1667, 0.8333, 0.2016], ["Si", 0.0, 0.0, 0.2016], ["Si", 0.1667, 0.3333, 0.2016], ["Si", 0.3333, 0.6667, 0.2016], ["Si", 0.3333, 0.1667, 0.2016], ["Si", 0.5, 0.5, 0.2016], ["Si", 0.6667, 0.8333, 0.2016], ["Si", 0.5, 1.0, 0.2016], ["Si", 0.6667, 0.3333, 0.2016], ["Si", 0.8333, 0.6667, 0.2016], ["Si", 0.8333, 0.1667, 0.2016], ["C", 0.1667, 0.6667, 0.2142], ["C", 0.3333, 0.0, 0.2142], ["C", 0.1667, 0.1667, 0.2142], ["C", 0.3333, 0.5, 0.2142], ["C", 0.5, 0.8333, 0.2142], ["C", 0.5, 0.3333, 0.2142], ["C", 0.6667, 0.6667, 0.2142], ["C", 0.8333, 0.0, 0.2142], ["C", 0.6667, 0.1667, 0.2142], ["C", 0.8333, 0.5, 0.2142], ["C", 0.0, 0.8333, 0.2142], ["C", 0.0, 0.3333, 0.2142], ["H", 0.1667, 0.6667, 0.2357], ["H", 0.3333, 0.0, 0.2357], ["H", 0.1667, 0.1667, 0.2357], ["H", 0.3333, 0.5, 0.2357], ["H", 0.5, 0.8333, 0.2357], ["H", 0.5, 0.3333, 0.2357], ["H", 0.6667, 0.6667, 0.2357], ["H", 0.8333, 0.0, 0.2357], ["H", 0.6667, 0.1667, 0.2357], ["H", 0.8333, 0.5, 0.2357], ["H", 0.0, 0.8333, 0.2357], ["H", 0.0, 0.3333, 0.2357], ["Ba", 0.036, 0.3572, 0.9281], ["O", 0.6782, 0.6704, 0.9118], ["O", 0.7526, 0.1528, 0.8123], ["O", 0.298, 0.1142, 0.8295], ["Ba", 0.3257, 0.1181, 0.7359], ["O", 0.2669, 0.3391, 0.7479], ["Ba", 0.8766, 0.9197, 0.9331], ["O", 0.4761, 0.4603, 0.702], ["O", 0.6675, 0.3538, 0.9668], ["Ba", 0.5081, 0.0447, 0.832], ["O", 0.4873, 0.7846, 0.8347], ["Sc", 0.0362, 0.7006, 0.6048], ["O", 0.494, 0.5061, 0.5831], ["O", 0.043, 0.5958, 0.6397], ["O", 0.0366, 0.8045, 0.915], ["O", 0.4443, 0.5843, 0.7836], ["Sc", 0.0877, 0.3288, 0.731], ["Ba", 0.6844, 0.0691, 0.7608], ["O", 0.8431, 0.9336, 0.6505], ["Ba", 0.8075, 0.3343, 0.6171], ["O", 0.8965, 0.9474, 0.8507], ["O", 0.5811, 0.1785, 0.7276], ["O", 0.1128, 0.8821, 0.6296], ["O", 0.3192, 0.2136, 0.6303], ["Ba", 0.9162, 0.8929, 0.7414], ["Sc", 0.4798, 0.5507, 0.7438], ["O", 0.7948, 0.3441, 0.6786], ["O", 0.1839, 0.6585, 0.7995], ["Ba", 0.95, 0.4321, 0.8073], ["Sc", 0.3125, 0.3259, 0.937], ["Sc", 0.3043, 0.0259, 0.6114], ["O", 0.946, 0.1322, 0.718], ["O", 0.4957, 0.5023, 0.9657], ["O", 0.179, 0.345, 0.9675], ["O", 0.4522, 0.9225, 0.7848], ["O", 0.7038, 0.8468, 0.5821], ["Ba", 0.7098, 0.696, 0.8032], ["Ba", 0.2224, 0.4936, 0.617], ["O", 0.3471, 0.6879, 0.5831], ["Ba", 0.7688, 0.0883, 0.6796], ["O", 0.1797, 0.8531, 0.5809], ["Ba", 0.9827, 0.0651, 0.6055], ["Ba", 0.2735, 0.3097, 0.7987], ["O", 0.1525, 0.311, 0.5816], ["O", 0.834, 0.6753, 0.9662], ["Sc", 0.3917, 0.729, 0.7998], ["Ba", 0.2801, 0.8301, 0.6701], ["O", 0.6884, 0.6208, 0.7512], ["Ba", 0.1462, 0.1893, 0.6704], ["Ba", 0.6773, 0.6808, 0.6218], ["O", 0.8605, 0.6825, 0.5841], ["Ba", 0.1919, 0.6976, 0.7443], ["O", 0.4437, 0.0313, 0.6398], ["Ba", 0.4279, 0.7282, 0.9462], ["Ba", 0.7784, 0.4429, 0.7272], ["Ba", 0.8605, 0.6757, 0.8756], ["Sc", 0.9767, 0.6532, 0.9428], ["Ba", 0.149, 0.1488, 0.8659], ["O", 0.4238, 0.6809, 0.6551], ["Sc", 0.4816, 0.3384, 0.6027], ["O", 0.4852, 0.907, 0.9084], ["O", 0.3223, 0.163, 0.58], ["O", 0.8296, 0.494, 0.9197], ["O", 0.8688, 0.6135, 0.8256], ["O", 0.9834, 0.4037, 0.7526], ["O", 0.6741, 0.8398, 0.9677], ["O", 0.0219, 0.5173, 0.9667], ["Ba", 0.9538, 0.7879, 0.6716], ["O", 0.1824, 0.9917, 0.6938], ["O", 0.644, 0.3352, 0.581], ["Sc", 0.6466, 0.4994, 0.9352], ["O", 0.3138, 0.1676, 0.9668], ["O", 0.1327, 0.1639, 0.919], ["O", 0.992, 0.2875, 0.6489], ["O", 0.0287, 0.6259, 0.6995], ["Sc", 0.8807, 0.0689, 0.8207], ["Ba", 0.1154, 0.86, 0.8081], ["O", 0.168, 0.4421, 0.6953], ["O", 0.2972, 0.4904, 0.9174], ["O", 0.8246, 0.1592, 0.5829], ["O", 0.4867, 0.9927, 0.9665], ["O", 0.0641, 0.2543, 0.8269], ["O", 0.6261, 0.4347, 0.6319], ["O", 0.157, 0.8183, 0.9668], ["O", 0.4764, 0.0193, 0.5818], ["Ba", 0.5211, 0.2737, 0.6712], ["O", 0.8681, 0.9613, 0.7871], ["Sc", 0.3879, 0.575, 0.6898], ["Ba", 0.6501, 0.1778, 0.9311], ["Ba", 0.4901, 0.7099, 0.8815], ["O", 0.4835, 0.3184, 0.9203], ["O", 0.1248, 0.8883, 0.7591], ["Sc", 0.004, 0.4647, 0.6732], ["Ba", 0.5474, 0.8983, 0.6131], ["Ba", 0.2871, 0.9989, 0.9273], ["O", 0.012, 0.5199, 0.5831], ["O", 0.4326, 0.6881, 0.7236], ["O", 0.8427, 0.1677, 0.9649]]}, "structure_after_r2scan": {"lattice_angstrom": [[9.228, 5.328, 0.0], [-9.228, 5.328, 0.0], [0.0, 0.0, 49.954]], "sites_fractional": [["Si", 0.0013, 0.4999, 0.5497], ["Si", 0.172, 0.8353, 0.5481], ["Si", 0.0003, 0.9993, 0.5397], ["Si", 0.1621, 0.3293, 0.5493], ["Si", 0.3353, 0.6694, 0.5506], ["Si", 0.3315, 0.1622, 0.5476], ["Si", 0.4957, 0.4985, 0.5499], ["Si", 0.6721, 0.8323, 0.5499], ["Si", 0.4969, 0.0033, 0.5498], ["Si", 0.6619, 0.3319, 0.5488], ["Si", 0.8342, 0.664, 0.5508], ["Si", 0.8301, 0.1671, 0.5498], ["C", 0.1676, 0.6668, 0.5364], ["C", 0.3327, 0.9991, 0.5348], ["C", 0.1672, 0.1663, 0.5349], ["C", 0.3307, 0.4994, 0.5371], ["C", 0.504, 0.8361, 0.5376], ["C", 0.4963, 0.333, 0.5359], ["C", 0.6671, 0.6638, 0.5374], ["C", 0.8335, 0.0009, 0.5357], ["C", 0.665, 0.1668, 0.5364], ["C", 0.8331, 0.4993, 0.537], ["C", 0.9998, 0.8307, 0.5363], ["C", 0.9978, 0.3324, 0.5365], ["Si", 0.1675, 0.6665, 0.4987], ["Si", 0.334, 0.9997, 0.4979], ["Si", 0.1676, 0.1676, 0.4971], ["Si", 0.3327, 0.5003, 0.4991], ["Si", 0.5005, 0.8336, 0.4993], ["Si", 0.4995, 0.3334, 0.4984], ["Si", 0.6661, 0.6651, 0.4991], ["Si", 0.8324, 0.0005, 0.4975], ["Si", 0.6664, 0.1669, 0.4987], ["Si", 0.8328, 0.4995, 0.499], ["Si", 0.9996, 0.8316, 0.4975], ["Si", 0.9993, 0.3339, 0.4988], ["C", 0.1667, 0.5, 0.4857], ["C", 0.3333, 0.8333, 0.4857], ["C", 0.1667, 1.0, 0.4857], ["C", 0.3333, 0.3333, 0.4857], ["C", 0.5, 0.6667, 0.4857], ["C", 0.5, 0.1667, 0.4857], ["C", 0.6667, 0.5, 0.4857], ["C", 0.8333, 0.8333, 0.4857], ["C", 0.6667, 1.0, 0.4857], ["C", 0.8333, 0.3333, 0.4857], ["C", 0.0, 0.6667, 0.4857], ["C", 0.0, 0.1667, 0.4857], ["Si", 0.1667, 0.5, 0.4478], ["Si", 0.3333, 0.8333, 0.4478], ["Si", 0.1667, 1.0, 0.4478], ["Si", 0.3333, 0.3333, 0.4478], ["Si", 0.5, 0.6667, 0.4478], ["Si", 0.5, 0.1667, 0.4478], ["Si", 0.6667, 0.5, 0.4478], ["Si", 0.8333, 0.8333, 0.4478], ["Si", 0.6667, 1.0, 0.4478], ["Si", 0.8333, 0.3333, 0.4478], ["Si", 0.0, 0.6667, 0.4478], ["Si", 0.0, 0.1667, 0.4478], ["C", 0.1667, 0.6667, 0.4352], ["C", 0.3333, 0.0, 0.4352], ["C", 0.1667, 0.1667, 0.4352], ["C", 0.3333, 0.5, 0.4352], ["C", 0.5, 0.8333, 0.4352], ["C", 0.5, 0.3333, 0.4352], ["C", 0.6667, 0.6667, 0.4352], ["C", 0.8333, 0.0, 0.4352], ["C", 0.6667, 0.1667, 0.4352], ["C", 0.8333, 0.5, 0.4352], ["C", 0.0, 0.8333, 0.4352], ["C", 0.0, 0.3333, 0.4352], ["Si", 0.1667, 0.6667, 0.3974], ["Si", 0.3333, 0.0, 0.3974], ["Si", 0.1667, 0.1667, 0.3974], ["Si", 0.3333, 0.5, 0.3974], ["Si", 0.5, 0.8333, 0.3974], ["Si", 0.5, 0.3333, 0.3974], ["Si", 0.6667, 0.6667, 0.3974], ["Si", 0.8333, 0.0, 0.3974], ["Si", 0.6667, 0.1667, 0.3974], ["Si", 0.8333, 0.5, 0.3974], ["Si", 0.0, 0.8333, 0.3974], ["Si", 0.0, 0.3333, 0.3974], ["C", 1.0, 0.5, 0.3849], ["C", 0.1667, 0.8333, 0.3849], ["C", 0.0, 0.0, 0.3849], ["C", 0.1667, 0.3333, 0.3849], ["C", 0.3333, 0.6667, 0.3849], ["C", 0.3333, 0.1667, 0.3849], ["C", 0.5, 0.5, 0.3849], ["C", 0.6667, 0.8333, 0.3849], ["C", 0.5, 1.0, 0.3849], ["C", 0.6667, 0.3333, 0.3849], ["C", 0.8333, 0.6667, 0.3849], ["C", 0.8333, 0.1667, 0.3849], ["Si", 1.0, 0.5, 0.347], ["Si", 0.1667, 0.8333, 0.347], ["Si", 0.0, 0.0, 0.347], ["Si", 0.1667, 0.3333, 0.347], ["Si", 0.3333, 0.6667, 0.347], ["Si", 0.3333, 0.1667, 0.347], ["Si", 0.5, 0.5, 0.347], ["Si", 0.6667, 0.8333, 0.347], ["Si", 0.5, 1.0, 0.347], ["Si", 0.6667, 0.3333, 0.347], ["Si", 0.8333, 0.6667, 0.347], ["Si", 0.8333, 0.1667, 0.347], ["C", 0.1667, 0.6667, 0.3343], ["C", 0.3333, 0.0, 0.3343], ["C", 0.1667, 0.1667, 0.3343], ["C", 0.3333, 0.5, 0.3343], ["C", 0.5, 0.8333, 0.3343], ["C", 0.5, 0.3333, 0.3343], ["C", 0.6667, 0.6667, 0.3343], ["C", 0.8333, 0.0, 0.3343], ["C", 0.6667, 0.1667, 0.3343], ["C", 0.8333, 0.5, 0.3343], ["C", 0.0, 0.8333, 0.3343], ["C", 0.0, 0.3333, 0.3343], ["H", 0.1667, 0.6667, 0.3129], ["H", 0.3333, 0.0, 0.3129], ["H", 0.1667, 0.1667, 0.3129], ["H", 0.3333, 0.5, 0.3129], ["H", 0.5, 0.8333, 0.3129], ["H", 0.5, 0.3333, 0.3129], ["H", 0.6667, 0.6667, 0.3129], ["H", 0.8333, 0.0, 0.3129], ["H", 0.6667, 0.1667, 0.3129], ["H", 0.8333, 0.5, 0.3129], ["H", 0.0, 0.8333, 0.3129], ["H", 0.0, 0.3333, 0.3129], ["Si", 0.0022, 0.4989, 0.9987], ["Si", 0.1691, 0.8344, 0.9989], ["Si", 0.0011, 0.0016, 0.0073], ["Si", 0.1646, 0.3334, 0.9991], ["Si", 0.3328, 0.6656, 0.0085], ["Si", 0.3325, 0.1666, 0.9987], ["Si", 0.5011, 0.4978, 0.998], ["Si", 0.6683, 0.8308, 0.9989], ["Si", 0.4972, 0.0018, 0.9984], ["Si", 0.666, 0.3346, 0.9987], ["Si", 0.8305, 0.6641, 0.9988], ["Si", 0.8342, 0.1679, 0.9971], ["C", 0.166, 0.6672, 0.013], ["C", 0.3318, 0.0001, 0.0122], ["C", 0.1674, 0.1688, 0.013], ["C", 0.3341, 0.4983, 0.0124], ["C", 0.5017, 0.8347, 0.0123], ["C", 0.4985, 0.3327, 0.0122], ["C", 0.6661, 0.6647, 0.012], ["C", 0.8326, 0.0003, 0.0121], ["C", 0.667, 0.1662, 0.0112], ["C", 0.8359, 0.5013, 0.0118], ["C", 0.9998, 0.8321, 0.0119], ["C", 0.9992, 0.3326, 0.0119], ["Si", 0.1659, 0.6668, 0.0511], ["Si", 0.3337, 0.0007, 0.0498], ["Si", 0.1671, 0.1675, 0.0509], ["Si", 0.3336, 0.4989, 0.0508], ["Si", 0.5009, 0.8342, 0.0507], ["Si", 0.5003, 0.3332, 0.0496], ["Si", 0.6663, 0.6651, 0.0497], ["Si", 0.8328, 0.0003, 0.0506], ["Si", 0.6668, 0.1673, 0.0493], ["Si", 0.833, 0.4993, 0.0496], ["Si", 0.9999, 0.8327, 0.0507], ["Si", 0.9988, 0.3329, 0.0496], ["C", 0.1667, 0.5, 0.0629], ["C", 0.3333, 0.8333, 0.0629], ["C", 0.1667, 1.0, 0.0629], ["C", 0.3333, 0.3333, 0.0629], ["C", 0.5, 0.6667, 0.0629], ["C", 0.5, 0.1667, 0.0629], ["C", 0.6667, 0.5, 0.0629], ["C", 0.8333, 0.8333, 0.0629], ["C", 0.6667, 1.0, 0.0629], ["C", 0.8333, 0.3333, 0.0629], ["C", 0.0, 0.6667, 0.0629], ["C", 0.0, 0.1667, 0.0629], ["Si", 0.1667, 0.5, 0.1008], ["Si", 0.3333, 0.8333, 0.1008], ["Si", 0.1667, 1.0, 0.1008], ["Si", 0.3333, 0.3333, 0.1008], ["Si", 0.5, 0.6667, 0.1008], ["Si", 0.5, 0.1667, 0.1008], ["Si", 0.6667, 0.5, 0.1008], ["Si", 0.8333, 0.8333, 0.1008], ["Si", 0.6667, 1.0, 0.1008], ["Si", 0.8333, 0.3333, 0.1008], ["Si", 0.0, 0.6667, 0.1008], ["Si", 0.0, 0.1667, 0.1008], ["C", 0.1667, 0.6667, 0.1134], ["C", 0.3333, 0.0, 0.1134], ["C", 0.1667, 0.1667, 0.1134], ["C", 0.3333, 0.5, 0.1134], ["C", 0.5, 0.8333, 0.1134], ["C", 0.5, 0.3333, 0.1134], ["C", 0.6667, 0.6667, 0.1134], ["C", 0.8333, 0.0, 0.1134], ["C", 0.6667, 0.1667, 0.1134], ["C", 0.8333, 0.5, 0.1134], ["C", 0.0, 0.8333, 0.1134], ["C", 0.0, 0.3333, 0.1134], ["Si", 0.1667, 0.6667, 0.1512], ["Si", 0.3333, 0.0, 0.1512], ["Si", 0.1667, 0.1667, 0.1512], ["Si", 0.3333, 0.5, 0.1512], ["Si", 0.5, 0.8333, 0.1512], ["Si", 0.5, 0.3333, 0.1512], ["Si", 0.6667, 0.6667, 0.1512], ["Si", 0.8333, 0.0, 0.1512], ["Si", 0.6667, 0.1667, 0.1512], ["Si", 0.8333, 0.5, 0.1512], ["Si", 0.0, 0.8333, 0.1512], ["Si", 0.0, 0.3333, 0.1512], ["C", 1.0, 0.5, 0.1637], ["C", 0.1667, 0.8333, 0.1637], ["C", 0.0, 0.0, 0.1637], ["C", 0.1667, 0.3333, 0.1637], ["C", 0.3333, 0.6667, 0.1637], ["C", 0.3333, 0.1667, 0.1637], ["C", 0.5, 0.5, 0.1637], ["C", 0.6667, 0.8333, 0.1637], ["C", 0.5, 1.0, 0.1637], ["C", 0.6667, 0.3333, 0.1637], ["C", 0.8333, 0.6667, 0.1637], ["C", 0.8333, 0.1667, 0.1637], ["Si", 1.0, 0.5, 0.2016], ["Si", 0.1667, 0.8333, 0.2016], ["Si", 0.0, 0.0, 0.2016], ["Si", 0.1667, 0.3333, 0.2016], ["Si", 0.3333, 0.6667, 0.2016], ["Si", 0.3333, 0.1667, 0.2016], ["Si", 0.5, 0.5, 0.2016], ["Si", 0.6667, 0.8333, 0.2016], ["Si", 0.5, 1.0, 0.2016], ["Si", 0.6667, 0.3333, 0.2016], ["Si", 0.8333, 0.6667, 0.2016], ["Si", 0.8333, 0.1667, 0.2016], ["C", 0.1667, 0.6667, 0.2142], ["C", 0.3333, 0.0, 0.2142], ["C", 0.1667, 0.1667, 0.2142], ["C", 0.3333, 0.5, 0.2142], ["C", 0.5, 0.8333, 0.2142], ["C", 0.5, 0.3333, 0.2142], ["C", 0.6667, 0.6667, 0.2142], ["C", 0.8333, 0.0, 0.2142], ["C", 0.6667, 0.1667, 0.2142], ["C", 0.8333, 0.5, 0.2142], ["C", 0.0, 0.8333, 0.2142], ["C", 0.0, 0.3333, 0.2142], ["H", 0.1667, 0.6667, 0.2357], ["H", 0.3333, 0.0, 0.2357], ["H", 0.1667, 0.1667, 0.2357], ["H", 0.3333, 0.5, 0.2357], ["H", 0.5, 0.8333, 0.2357], ["H", 0.5, 0.3333, 0.2357], ["H", 0.6667, 0.6667, 0.2357], ["H", 0.8333, 0.0, 0.2357], ["H", 0.6667, 0.1667, 0.2357], ["H", 0.8333, 0.5, 0.2357], ["H", 0.0, 0.8333, 0.2357], ["H", 0.0, 0.3333, 0.2357], ["Ba", 0.0326, 0.3459, 0.9283], ["O", 0.6836, 0.6519, 0.9122], ["O", 0.7328, 0.0753, 0.8129], ["O", 0.2803, 0.0401, 0.83], ["Ba", 0.3127, 0.0417, 0.7359], ["O", 0.2455, 0.2555, 0.748], ["Ba", 0.8647, 0.9003, 0.9318], ["O", 0.446, 0.3937, 0.7021], ["O", 0.6661, 0.3452, 0.9668], ["Ba", 0.4877, 0.9659, 0.8327], ["O", 0.4785, 0.7076, 0.8341], ["Sc", 0.0315, 0.6834, 0.6046], ["O", 0.4903, 0.4944, 0.583], ["O", 0.0296, 0.566, 0.6398], ["O", 0.0385, 0.7936, 0.9137], ["O", 0.4226, 0.5035, 0.7835], ["Sc", 0.0655, 0.2507, 0.7323], ["Ba", 0.67, 0.9925, 0.7621], ["O", 0.8353, 0.9004, 0.6522], ["Ba", 0.8019, 0.3149, 0.6173], ["O", 0.8738, 0.8733, 0.8524], ["O", 0.5732, 0.0969, 0.7234], ["O", 0.108, 0.858, 0.6305], ["O", 0.3159, 0.1908, 0.6308], ["Ba", 0.899, 0.8167, 0.7417], ["Sc", 0.4554, 0.4679, 0.7437], ["O", 0.7864, 0.2916, 0.6767], ["O", 0.1663, 0.5778, 0.7999], ["Ba", 0.9329, 0.3559, 0.8096], ["Sc", 0.3121, 0.3189, 0.9371], ["Sc", 0.2957, 0.0078, 0.6118], ["O", 0.9168, 0.0571, 0.7196], ["O", 0.4959, 0.4966, 0.9655], ["O", 0.1778, 0.3386, 0.9674], ["O", 0.432, 0.8446, 0.7852], ["O", 0.7041, 0.8409, 0.5817], ["Ba", 0.6859, 0.6115, 0.8034], ["Ba", 0.2209, 0.4768, 0.6169], ["O", 0.341, 0.6779, 0.5829], ["Ba", 0.7312, 0.0283, 0.6841], ["O", 0.1733, 0.8416, 0.5808], ["Ba", 0.9737, 0.0617, 0.6065], ["Ba", 0.255, 0.2314, 0.7994], ["O", 0.149, 0.2998, 0.5808], ["O", 0.8338, 0.6688, 0.9659], ["Sc", 0.3746, 0.6502, 0.8], ["Ba", 0.2693, 0.7934, 0.6698], ["O", 0.6652, 0.5338, 0.7508], ["Ba", 0.1161, 0.1239, 0.6705], ["Ba", 0.6784, 0.6695, 0.6213], ["O", 0.86, 0.6749, 0.5837], ["Ba", 0.1712, 0.6174, 0.7452], ["O", 0.4321, 0.0019, 0.6397], ["Ba", 0.4171, 0.7256, 0.9463], ["Ba", 0.7674, 0.3698, 0.7273], ["Ba", 0.8536, 0.6344, 0.8758], ["Sc", 0.9792, 0.6473, 0.9428], ["Ba", 0.1274, 0.0714, 0.8669], ["O", 0.3993, 0.6352, 0.6584], ["Sc", 0.4781, 0.325, 0.6028], ["O", 0.4913, 0.8874, 0.9073], ["O", 0.3195, 0.1533, 0.58], ["O", 0.834, 0.4795, 0.9208], ["O", 0.8584, 0.5453, 0.8262], ["O", 0.9618, 0.3269, 0.7536], ["O", 0.6685, 0.8347, 0.9671], ["O", 0.0254, 0.5142, 0.9666], ["Ba", 0.9351, 0.7267, 0.6714], ["O", 0.1593, 0.9322, 0.6948], ["O", 0.6438, 0.3298, 0.581], ["Sc", 0.6474, 0.4857, 0.9368], ["O", 0.3132, 0.1638, 0.967], ["O", 0.1357, 0.1525, 0.9187], ["O", 0.0004, 0.2625, 0.644], ["O", 0.0148, 0.5679, 0.6995], ["Sc", 0.8571, 0.9875, 0.8216], ["Ba", 0.1009, 0.7814, 0.8084], ["O", 0.1389, 0.3695, 0.697], ["O", 0.2967, 0.4828, 0.9178], ["O", 0.8214, 0.1511, 0.582], ["O", 0.4828, 0.9882, 0.9665], ["O", 0.0424, 0.1717, 0.8276], ["O", 0.6213, 0.42, 0.6325], ["O", 0.155, 0.815, 0.9668], ["O", 0.4771, 0.0121, 0.5818], ["Ba", 0.5111, 0.239, 0.6701], ["O", 0.843, 0.8795, 0.7878], ["Sc", 0.3591, 0.511, 0.6912], ["Ba", 0.6498, 0.166, 0.9317], ["Ba", 0.4901, 0.6663, 0.883], ["O", 0.4839, 0.3101, 0.9203], ["O", 0.1094, 0.8143, 0.7593], ["Sc", 0.9963, 0.4151, 0.6723], ["Ba", 0.5383, 0.8803, 0.6119], ["Ba", 0.2854, 0.9958, 0.9282], ["O", 0.0073, 0.5079, 0.5825], ["O", 0.4073, 0.6111, 0.726], ["O", 0.8412, 0.1636, 0.965]]}, "definitions": "The barrier for holes is the channel's valence edge less the insulator's, and that for electrons is the insulator's conduction edge less the channel's. By our own rule, the glass's valence edge passes over one filled level for every 20 anions, which in oxides usually puts it 0.2 to 0.7 eV under the highest, and with nitrogen can put it further. Its conduction edge passes over up to as many empty levels that are spread over fewer than ten atoms.", "run_times": ["r²SCAN and HSE06 on the channel's crystal (8 atoms): 8 s on 16 vCPUs (Intel Xeon).", "melt, quench and vibrations of the glass with PET-MAD, 6 runs (99 atoms): 1,649 to 1,700 s each on 4 vCPUs (AMD EPYC).", "r²SCAN relaxation of the glass in the DFT code, 6 runs (99 atoms): 242 to 866 s each on 16 vCPUs (AMD EPYC).", "levels of the glass in the DFT code, once with HSE06 and twice with dielectric-dependent PBE0, 6 runs (99 atoms): 362 to 1,234 s each on 16 vCPUs (AMD EPYC, Intel Xeon).", "melt and quench of the insulator on the channel with PET-MAD, 10 runs (266 atoms): 662 to 1,592 s each on 16 vCPUs (AMD EPYC, Intel Xeon).", "r²SCAN relaxation of the stack in the DFT code, 10 runs (362 atoms): 300 to 549 s each on 16 vCPUs (AMD EPYC, Intel Xeon)."]}